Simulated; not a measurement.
{"formula": "Ag2In2GeSe6", "space_group": "Cc", "property": "refractive index and optical absorption", "method": {"name": "r²SCAN+rVV10 by independent particles, moved to HSE06's gap, without excitons, local fields, phonons or spin–orbit coupling", "program": "dft", "known_error": "In our tests on 54 crystals with direct gaps over 1.2 eV, it missed the refractive index measured below the gap by 3% on average, while Abbe numbers were about a quarter too high, and absorption near the edge was often only half the measured."}, "notes": ["The onsets share the error of HSE06's gap. In our tests on 80 compounds of Cu or Ag, HSE06 missed the measured gap by 0.35 eV on average, and was usually too narrow.", "The remaining notes are on the crystal's structure and ground state.", "r²SCAN+rVV10 puts Cu's and Ag's filled d levels too high, so such a compound's gap is typically 0.6 to 1.1 eV too narrow, and can close."], "caution": "Some of these results are doubtful; see the notes after them.", "structure": {"cell": {"a": 12.758, "b": 7.512, "c": 12.707, "beta": 109.69}, "sites": [["Ag", "4a", 0, 0.0906, 0], ["Ag", "4a", 0.2044, 0.2883, 0.6659], ["In", "4a", 0.0231, 0.4051, 0.3102], ["In", "4a", 0.3406, 0.0632, 0.0084], ["Ge", "4a", 0.2747, 0.2364, 0.2502], ["Se", "4a", 0.0135, 0.2612, 0.4942], ["Se", "4a", 0.1953, 0.0082, 0.8072], ["Se", "4a", 0.1967, 0.2666, 0.0567], ["Se", "4a", 0.2305, 0.4863, 0.3374], ["Se", "4a", 0.3941, 0.2347, 0.6217], ["Se", "4a", 0.4674, 0.2455, 0.2949]], "relaxed_in": "r²SCAN+rVV10", "starting_structure": "a measured one from the Crystallography Open Database"}, "values": {"refractive_index_at_long_wavelengths": 2.7, "electronic_permittivity": 7.31, "refractive_index_at_589_nm": 3.0, "refractive_index_at_589_nm_by_polarisation": {"along b": 2.94, "at 19° from c": 2.98, "at 39° from a": 3.07}, "birefringence_at_long_wavelengths": 0.061, "birefringence_at_589_nm": 0.125, "abbe_number": null, "onset_of_direct_absorption_at_1_per_μm_eV": 1.65, "onset_above_band_gap_eV": 0.29, "onset_of_direct_absorption_at_10_per_μm_eV": 2.83, "direct_absorption_at_589_nm_per_μm": 3.2, "efficiency_of_an_ideal_solar_cell_0.5_μm_thick_by_direct_absorption_percent": 23.7}, "ground_state": {"method": "r²SCAN+rVV10", "program": "dft", "energy_above_hull_meV_per_atom": 7, "magnetic_order": "none"}, "notes_on_the_results": {"notes": ["Every transition is moved up by 0.58 eV, which makes the least direct gap 1.35 eV, as in HSE06. That is also its band gap.", "The transition across r²SCAN+rVV10's least direct gap, at Γ, is weak: its Kane energy 2|p|²/m is 0.10 eV, as a mean over polarisations. The first transition at that point whose mean Kane energy is 1 eV or more lies 0.24 eV higher.", "The polarisations' onsets lie close together: their spread, from where one reaches 1 per μm to where all do, is 0.08 eV.", "Up to 8 eV, the mean ε₂, smoothed, has a peak of 9.4 at 5.3 eV.", "Light of 589 nm lies above the direct gap, so the index there is the real part of a complex one, which we haven't tested and which can change fast with the wavelength. The mean index rises by 0.1432 from 656 to 486 nm, for an Abbe number of 14.0, which doesn't count, since the crystal absorbs at or near those wavelengths.", "Sunlight (AM1.5G) offers 34.6 mA/cm² above the band gap of 1.35 eV, of which a film 500 nm thick on a mirror, with no reflection at its front, absorbs 24.6. With only the radiative loss of a perfect absorber with that gap, a film's efficiency would be 23.7%."]}, "run_times": {"this_property": ["HSE06 single point with band energies (22 atoms, 30 k-points, bands at 4 k-points): 1.8 min on 32 vCPUs (AMD EPYC).", "r²SCAN+rVV10 single point with independent-particle optics, 2 runs (22 atoms, 64 k-points): 65 s (1 k-point for the optics, 34 empty bands) and 23 min (104 empty bands) on 16 vCPUs (AMD EPYC).", "Together these used 7.5 vCPU-hours."]}}